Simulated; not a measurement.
{"step": "Ni(cyclo[CCHCHCHCH])(NO)* → Ni(NO)* + cyclo[CCHCHCHCH]*", "face": "NiAl(110)", "about": "Part of a network of reactions for the thermal atomic layer deposition of NiAl on itself. The slab was cut from the crystal at rev-vdW-DF2's lattice (a = 2.881 Å), and is 6.2 Å thick, with its lowest 50% of atoms held and Al and Ni outermost. In rev-vdW-DF2 it had the lowest surface energy of 8 endings of 5 low-index faces that aren't polar, each in its smallest cell, at chemical potentials midway between those of the film's equilibria with its two neighbouring solids. In rev-vdW-DF2's tests of this slab with Cl, CO and an adatom, a finer k-mesh than the energies' moved an energy of adsorption by up to 0.02 eV (1.2%), a wider cell (where the site was the same) by 0.01 eV (1.1%), and more held layers by 0.04 eV (2.9%), where the percentages are of those energies' mean size.", "method": "Plane-wave PAW DFT in our DFT code. rev-vdW-DF2 made the structures and vibrations, from starts that learned potentials proposed, and r²SCAN+rVV10, optB88-vdW and RPBE are single points on those structures. optB88-vdW is close kin to rev-vdW-DF2, so their agreement shows little, and RPBE has no dispersion, so it binds large fragments too weakly. A star marks what is adsorbed. Each fragment is alone in its cell on a clean face, where a film that grows is crowded and rough. Energies are electronic, with no zero-point energy unless they say so. The slab is Al32Ni32, with its lowest 32 atoms held, in a cell of 0.94 nm² by 25 Å, with a dipole correction. Its k-mesh is 2×2 shifted for structures and 3×3 for energies, which are extrapolated from a Gaussian smearing of 0.2 eV. Each energy had a search for lower electronic states. rev-vdW-DF2's also tested for a magnet, and the other methods have spin only where it found one. Wavenumbers are with the slab held still, so by the reduced mass the stretch of a bond to one of its atoms is too low, by up to about half where that atom is much the lighter. Reactants and products are each at their lowest found, and apart, from runs that aren't among those timed here. Atoms count as bonded within 1.22 times the sum of their covalent radii plus 0.1 Å, and hollows of different stacking aren't told apart.", "search": "The learned potential PET-MAD began 32 scans, and refined the lowest. Another learned potential climbed from 32 copies of the lowest tops. DFT tried 2 of the lowest paths, and a lower one may exist. Moves between sites and conformers are taken to be faster than the step. One calculator jumped between all these structures, which is the likely cause of any warning on its trajectory's energy.", "known_errors": ["Against 15 barriers of small molecules on Ru, Rh, Ir and NiAl, derived from measurements (three are those of functionals that match molecular beams, one of them RPBE), the mean absolute error was 0.41 eV (46% of the mean size) in rev-vdW-DF2, 0.50 (55%) in r²SCAN+rVV10, 0.35 (39%) in optB88-vdW and 0.16 (18%) in RPBE. On average rev-vdW-DF2 put the 7 from the gas 0.56 eV (77%) too low, the 5 splittings on the surface 0.29 eV (31%) too low and the 3 recombinations 0.28 eV (22%) too high. In rev-vdW-DF2, 29 differences between them of over 0.2 eV (0.87 on average) were 58% off, and 86% had the right sign. So rev-vdW-DF2 missed our pass mark (0.2 eV and 25%, with differences under 50% off and 85% right in sign). RPBE met it. Trends between faces are barely tested. No measured case had a halogen, a precursor or a large ligand, or was on Mo or a silicide.", "In all 26 whole reactions that were checked against tabulated enthalpies (of metal halides, carbonyls and RuO₄), all four methods put the way from the gaseous precursor to the film too far uphill, by a mean 1.6 to 1.9 eV a molecule (47% to 57% of the mean size). Their spread doesn't show this error, and how it's shared among the steps is unknown.", "A random 162 steps were searched again on PET-MAD alone, about three times as hard and from another seed. In rev-vdW-DF2 its top was over 0.1 eV lower (about 14% of a typical barrier) in 24, and that much higher in 11. Only 10 of the lower ones were converged saddles that lead to the products, and those were at most 0.5 eV lower.", "As a test of the program alone, VASP made r²SCAN+rVV10 single points on the same structures for 1099 steps of smaller fragments without spin. Its barriers differed from our DFT code's by a mean 0.004 eV (0.6% of their mean size), and by at most 0.03."], "outcome": "The top is a saddle that was converged on DFT's forces, with a negative curvature along its mode. DFT relaxations from its two sides gave the structures before and after it. Those could stop at 0.05 eV/Å, so either may be a shelf and no true minimum. It's the highest point of a path of several stages, not all of which DFT followed.", "top_above_the_reactants_eV": {"rev-vdW-DF2": 1.56, "r²SCAN+rVV10": 1.72, "optB88-vdW": 1.55, "RPBE": 1.6, "range": "0.17 eV, 11% of their mean size (0.17 eV without RPBE)"}, "reaction_energy_eV": {"rev-vdW-DF2": 0.82, "r²SCAN+rVV10": 0.99, "optB88-vdW": 0.92, "RPBE": 0.47, "range": "0.52 eV, 65% of their mean size (0.17 eV without RPBE)", "signs": "agree"}, "rates": {"about": "By transition-state theory, at kT/h over the highest in free energy of the top and the two sides, with no tunnelling, diffusion or count of equivalent paths. Where two fragments meet, a constant is per site, and is to be multiplied by both coverages. The adsorbate's atoms vibrate harmonically on a rigid slab, with imaginary modes and those under 50 cm⁻¹ raised to that, which understates the entropy of what is loosely bound.", "°C": [200, 300, 400], "forward": {"rev-vdW-DF2_zero_point_change_to_the_top_eV": -0.07, "rev-vdW-DF2_prefactor_over_the_top_at_300_°C_per_s": "1.2e+13", "log10_rate_constant_per_s": {"rev-vdW-DF2": [-2.9, 0.0, 2.0], "r²SCAN+rVV10": [-4.6, -1.4, 0.8], "optB88-vdW": [-2.8, 0.0, 2.0], "RPBE": [-3.3, -0.4, 1.6], "range": [1.8, 1.4, 1.2], "range_without_RPBE": [1.8, 1.4, 1.2]}}, "backward": {"rev-vdW-DF2_zero_point_change_to_the_top_eV": -0.03, "rev-vdW-DF2_prefactor_over_the_top_at_300_°C_per_s": "1.3e+11", "log10_rate_constant_per_s": {"rev-vdW-DF2": [3.5, 4.8, 5.7], "r²SCAN+rVV10": [3.6, 4.9, 5.8], "optB88-vdW": [4.7, 5.8, 6.5], "RPBE": [-0.6, 1.4, 2.8], "range": [5.3, 4.4, 3.7], "range_without_RPBE": [1.2, 1.0, 0.8]}}}, "in_rev-vdW-DF2": {"apart": {"Ni(cyclo[CCHCHCHCH])(NO)*": "Ni to 1 Al and 2 Ni; C to 1 Al; N to 2 Al and 1 Ni; O to 1 Al", "Ni(NO)*": "Ni to 2 Al and 2 Ni", "cyclo[CCHCHCHCH]*": "C to 1 Al; C to 1 Ni (×2)"}, "along_the_path": {"before": {"eV_against_the_top_on_the_structures_mesh": -1.19, "parting_Ni1–C2_Å": 1.91, "bonded": "Ni to 2 Al and 2 Ni; C to 1 Al and 1 Ni; C to 1 Ni; C to 1 Al; N to 2 Al and 1 Ni; O to 1 Al"}, "top": {"eV_against_the_top_on_the_structures_mesh": 0.0, "parting_Ni1–C2_Å": 3.35, "bonded": "Ni to 1 Al and 1 Ni; C to 1 Al and 1 Ni; C to 1 Ni; C to 1 Al; N to 2 Al and 1 Ni; O to 1 Al"}, "after": {"eV_against_the_top_on_the_structures_mesh": -0.11, "parting_Ni1–C2_Å": 3.96, "bonded": "Ni to 2 Al and 1 Ni; C to 1 Al and 1 Ni; C to 1 Ni; C to 1 Al; N to 2 Al and 1 Ni; O to 1 Al"}}, "at_the_top": {"bonds_to_the_slab_Å": {"Ni1–Ni(s)": [2.31], "Ni1–Al(s)": [2.37], "C2–Ni(s)": [1.95], "C2–Al(s)": [2.24], "C3–Ni(s)": [2.18], "C9–Al(s)": [2.19], "N11–Ni(s)": [1.92], "N11–Al(s)": [1.94, 2.45], "O12–Al(s)": [1.84]}, "own_bonds_Å": {"C2–C3": 1.46, "C3–C5": 1.44, "C5–C7": 1.38, "C2–C9": 1.46, "C7–C9": 1.43, "Ni1–N11": 1.85, "N11–O12": 1.42}, "bader_charge_e": -2.67, "bader_charges_e": {"Ni1": -0.06, "C2": -0.47, "C3": -0.15, "C5": -0.07, "C7": -0.05, "C9": -0.36, "N11": -0.81, "O12": -0.86}, "work_function_eV": {"clean": 4.89, "with_it": 4.62}, "d_band_centre_of_the_bonded_atoms_when_clean_eV": -1.53, "largest_move_of_a_slab_atom_Å": 0.25, "wavenumbers_cm-1": "71i 76 93 140 151 173 185 202 207 310 322 398 454 575 586 601 665 708 749 787 806 810 877 988 1011 1042 1087 1103 1246 1272 1357 1444 3042 3068 3111 3130", "structure_Å": "Ni1 0.00 0.00 1.74; C2 -2.06 -2.63 1.55; C3 -3.28 -3.27 2.03; H4 -4.22 -2.73 2.17; C5 -2.94 -4.36 2.91; H6 -3.66 -4.98 3.45; C7 -1.56 -4.45 2.99; H8 -0.99 -5.16 3.58; C9 -0.99 -3.42 2.17; H10 0.05 -3.12 2.21; N11 -1.22 1.30 1.26; O12 -1.10 2.62 1.77; Al(s) 0.68 -1.34 -0.08; Ni(s) -0.11 1.08 -0.30; Al(s) -0.92 -3.80 0.01; Ni(s) -1.97 -1.49 -0.03; Ni(s) -3.53 -3.71 -0.09; Al(s) -2.74 0.97 0.10; Al(s) -1.03 3.47 0.14"}}, "run_times": ["a search for a fragment's poses with the learned potential PET-MAD (76 atoms): 702 s on 16 vCPUs (AMD EPYC).", "a search for a step's saddles with the learned potential PET-MAD (76 atoms): 1,678 s on 16 vCPUs (AMD EPYC).", "rev-vdW-DF2 search for a saddle and its ends in our DFT code, with the learned potential PET-MAD choosing the steps (76 atoms): 864 s on 16 vCPUs (AMD EPYC).", "rev-vdW-DF2 relaxation of a slab in our DFT code (64 atoms): 23 s on 16 vCPUs (AMD EPYC).", "rev-vdW-DF2 single point on a slab in our DFT code, with a search for lower electronic states, 3 runs (64 to 76 atoms): 12 to 313 s each on 16 vCPUs (AMD EPYC).", "r²SCAN+rVV10 single point on a slab in our DFT code, with a search for lower electronic states, 2 runs (64 to 76 atoms): 68 to 147 s each on 16 vCPUs (AMD EPYC).", "optB88-vdW single point on a slab in our DFT code, with a search for lower electronic states, 2 runs (64 to 76 atoms): 25 to 43 s each on 16 vCPUs (AMD EPYC).", "RPBE single point on a slab in our DFT code, with a search for lower electronic states, 2 runs (64 to 76 atoms): 17 to 40 s each on 16 vCPUs (AMD EPYC).", "searches for saddles and their ends with a learned potential, and not DFT (76 atoms): 8 s on one shared H100.", "rev-vdW-DF2 force constants of an adsorbate by finite differences in our DFT code, 2 runs (76 atoms): 464 to 536 s each on 16 vCPUs (AMD EPYC)."]}